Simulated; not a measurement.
{"formula": "K2Si2S5", "space_group": "C2/c", "property": "relaxed structure and formation energy", "method": {"name": "r²SCAN+rVV10", "program": "dft", "known_error": "On compounds with a large volume per atom in our tests, it missed measured formation enthalpies by 0.06 eV per atom and volumes by 1.7% on average. Its competing phases and elements may have used any of our builds. Put on one zero, their energies agreed within 0.13 meV per atom in nine of ten, but about one magnetic run in fifty ended in another state."}, "notes": ["A learned potential took the relaxation's first steps, and DFT finished it. No distortion of lower symmetry was looked for, except any that an order of spins or orbitals brings, so the crystal may be unstable against one.", "The hull is built from a list of measured and predicted phases of these elements, in the same method. Most of those were relaxed by a learned potential and then loosely by DFT, which in a few left the potential's cell as it was.", "A label such as K1 counts that element's sites, in the structure's order.", "The formation energy is relative to bcc K, diamond Si and orthorhombic S₈.", "The gap in r²SCAN+rVV10 is typically 20 to 30% too narrow, by our tests."], "values": {"formation_energy_eV_per_atom": -1.167, "energy_above_hull_meV_per_atom": 0, "cohesive_energy_eV_per_atom": 4.15, "band_gap_eV": 3.66, "gap_is_direct": true, "least_direct_gap_eV": 3.66, "density_g_per_cm3": 2.14, "volume_Å3_per_atom": 25.38, "magnetic_order": "none", "dimensions_of_bonding": 3, "is_polar": false, "nearest_neighbours_Å": {"Si–S": 2.03, "K–S": 3.14}, "neighbours": {"K1 and K2": "9 S at 3.14 to 3.87 Å and 1 Si at 3.64 to 3.70 Å", "Si1 and Si2": "4 S at 2.03 to 2.17 Å [SiS₄ tetrahedron]", "S1": "2 Si at 2.16 Å (110° apart) and 2 K at 3.47 Å", "S2": "2 Si at 2.16 Å (107° apart) and 4 K (2 at 3.41 and 2 at 3.77 Å)", "S3 and S5": "2 Si at 2.14 to 2.17 Å (108 to 111° apart) and 3 K at 3.16 to 3.87 Å", "S4": "1 Si at 2.03 Å and 5 K (3 at 3.14 to 3.22 and 2 at 3.70 to 3.75 Å)", "S6": "1 Si at 2.03 Å and 4 K at 3.15 to 3.53 Å"}, "shortest_distances_of_other_pairs_Å": {"Si–Si": 3.48}, "lowest_mixture_of_other_formulas": [{"formula": "K2SiS3", "space_group": "C2/m", "share_of_atoms": 0.667, "formation_energy_eV_per_atom": -1.309, "structure_is_by_analogy": true}, {"formula": "SiS2", "space_group": "P2_1/c", "share_of_atoms": 0.333, "formation_energy_eV_per_atom": -0.753, "structure_is_from": "the Materials Project"}], "energy_above_that_mixture_meV_per_atom": -43}, "structure": {"cell": {"a": 14.807, "b": 14.811, "c": 8.688, "beta": 106.44}, "sites": [["K", "8f", 0.1361, 0.0718, 0.1289], ["K", "8f", 0.1569, 0.3656, 0.3791], ["Si", "8f", 0.0664, 0.2041, 0.6137], ["Si", "8f", 0.1064, 0.3738, 0.9055], ["S", "4e", 0, 0.5424, 0.25], ["S", "4e", 0, 0.8825, 0.25], ["S", "8f", 0.0417, 0.2859, 0.0429], ["S", "8f", 0.1211, 0.1262, 0.4697], ["S", "8f", 0.1725, 0.2883, 0.7656], ["S", "8f", 0.207, 0.4489, 0.0603]], "relaxed_in": "r²SCAN+rVV10", "before_relaxation": {"source": "a calculated one from the Open Quantum Materials Database", "space_group": "C2/c", "cell": {"a": 15.063, "b": 15.151, "c": 8.818, "beta": 104.02}, "sites": [["K", "8f", 0.1332, 0.0748, 0.1247], ["K", "8f", 0.1587, 0.3698, 0.3715], ["Si", "8f", 0.0658, 0.2029, 0.6105], ["Si", "8f", 0.103, 0.3691, 0.8972], ["S", "4e", 0, 0.5482, 0.25], ["S", "4e", 0, 0.8814, 0.25], ["S", "8f", 0.0391, 0.2834, 0.0395], ["S", "8f", 0.1225, 0.1237, 0.4713], ["S", "8f", 0.1686, 0.2859, 0.7546], ["S", "8f", 0.2006, 0.444, 0.0426]]}}, "notes_on_the_results": {"notes": ["Its formula gives only the ratio of its atoms. Judged by their distances, some form Si4S10 groups.", "Through its 4 S, each Si shares corners with 3 Si (Si–S–Si 107 to 111°). That count leaves out K.", "The SiS₂ in the mixture lies 7 meV per atom below a measured form, which is in space group Ibam (COD 1010272).", "An estimate puts this formula's other structure higher. It rests on a stored DFT result in the DFT code's r²SCAN, shifted by a fit to the scale of the DFT code's r²SCAN+rVV10. Only the shift depends on a structure that a learned potential relaxed.", "The relaxed crystal is itself among the listed phases, one from OQMD.", "No moments survive from a start with parallel spins.", "The band gap is direct, at Γ."]}, "run_times": {"relaxation_and_ground_state": ["The learned potential PET-MAD, first guess at the structure, which DFT may not use (36 atoms): 15 s on 4 vCPUs (Intel Xeon).", "r²SCAN+rVV10 single point (36 atoms, 12 k-points, spin-polarised): 11 s on 16 vCPUs (AMD EPYC).", "r²SCAN+rVV10 single point (36 atoms, 48 k-points): 53 s on 4 vCPUs (Intel Xeon 6975P-C).", "r²SCAN+rVV10 relaxation (36 atoms, 12 k-points, 7 steps): 47 s on 4 vCPUs (AMD EPYC 9R45).", "r²SCAN+rVV10 single point with band energies, 2 runs (36 atoms, 12 k-points): 3 s (bands at 11 k-points) and 3 s (bands at 48 k-points) on one H100 GPU.", "r²SCAN+rVV10 single point with band energies (36 atoms, 12 k-points, bands at 10 k-points): 20 s on 4 vCPUs (AMD EPYC).", "Together these used 12 vCPU-minutes and 6 s of an H100."]}}